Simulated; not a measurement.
{"material": "amorphous Hf₇₆Al₂₄ oxide", "nominal_atomic_percent": {"Al": 8.33, "Hf": 26.39, "O": 65.28}, "how_its_cells_were_made": "The learned potential PET-MAD-S 1.6 cooled 6 melts of about 98 atoms (starting temperature 4100 to 4400 K) at 90 to 97 K/ps, with its pressure corrected to DFT's, to 45% of their starting temperature, and then to 300 K in a few ps. VASP, in r²SCAN+rVV10 without spin, then relaxed each glass's atoms and volume at 0 K. Springs kept the hot anions from pairing. So fast a quench leaves more disorder than a real glass has, and the composition may really crystallise or unmix.", "cell": "Number 6 of 6. One cell's values scatter about the glass's.", "atoms_in_the_cell": {"Al": 8, "Hf": 26, "O": 64}, "structure": {"method": "A learned potential's quench, last relaxed in r²SCAN+rVV10 by our DFT code.", "cubic_cell_side_angstrom": 10.523, "positions_angstrom": {"Al": [[0.73, 7.74, 2.96], [10.45, 7.15, 5.57], [3.09, 7.87, 5.08], [1.85, 2.39, 4.54], [0.75, 10.22, 5.83], [4.99, 4.86, 1.33], [7.58, 5.71, 1.57], [9.55, 2.05, 1.54]], "Hf": [[6.24, 2.1, 1.62], [4.99, 6.81, 8.99], [9.15, 9.18, 7.82], [4.84, 2.17, 8.67], [7.07, 9.77, 5.44], [5.74, 8.15, 2.29], [0.96, 1.65, 8.85], [1.96, 7.43, 8.05], [9.2, 1.4, 4.42], [2.52, 2.75, 1.06], [2.33, 6.05, 0.53], [7.64, 6.27, 7.12], [8.58, 9.05, 2.61], [8.4, 1.67, 7.49], [0.06, 4.26, 6.96], [3.6, 10.03, 10.21], [2.35, 5.16, 3.84], [5.29, 2.04, 4.77], [8.13, 4.32, 4.45], [3.57, 10.5, 6.56], [4.66, 5.03, 6.41], [0.82, 10.22, 1.17], [9.45, 7.26, 10.39], [7.99, 4.03, 9.59], [6.95, 10.03, 10.02], [3.47, 10.19, 3.24]], "O": [[4.35, 10.43, 8.42], [9.25, 2.92, 5.88], [1.25, 3.97, 5.18], [10.27, 8.4, 1.47], [6.83, 5.77, 9.08], [6.68, 3.03, 3.5], [4.33, 9.32, 1.43], [5.88, 6.18, 2.11], [3.6, 6.16, 5.11], [3.47, 5.24, 2.2], [0.65, 1.09, 4.63], [7.89, 0.07, 3.8], [1.47, 3.17, 7.74], [6.67, 4.21, 0.87], [1.78, 4.28, 0.07], [4.2, 8.3, 3.69], [0.51, 1.83, 0.55], [8.08, 2.09, 0.62], [6.94, 2.48, 8.63], [6.97, 8.38, 3.83], [8.95, 5.35, 0.33], [8.39, 5.52, 3.06], [8.72, 4.73, 7.83], [8.85, 9.25, 9.92], [7.86, 7.5, 1.33], [6.68, 4.81, 5.81], [9.73, 0.38, 2.25], [9.89, 0.5, 8.36], [9.07, 7.25, 8.43], [0.38, 8.6, 6.71], [9.88, 8.23, 4.06], [5.15, 10.19, 5.26], [0.78, 6.15, 6.97], [4.29, 5.69, 10.47], [5.65, 6.78, 7.05], [9.36, 10.52, 6.01], [2.99, 1.77, 9.7], [3.31, 6.05, 7.93], [2.29, 9.56, 4.96], [4.17, 3.73, 4.88], [0.88, 6.96, 9.86], [1.45, 7.05, 4.54], [5.85, 8.48, 9.82], [4.76, 4.02, 8.15], [3.24, 1.3, 4.68], [4.51, 3.1, 1.19], [9.65, 2.85, 8.79], [3.25, 8.0, 9.68], [4.66, 1.76, 6.76], [2.01, 3.14, 2.95], [7.0, 9.86, 1.5], [9.37, 2.9, 3.09], [2.62, 0.68, 1.58], [7.39, 10.35, 7.9], [5.12, 1.02, 2.96], [5.52, 0.97, 10.44], [7.96, 8.22, 6.41], [1.54, 10.06, 9.86], [3.26, 8.42, 6.82], [7.19, 1.44, 5.71], [1.82, 9.08, 2.5], [1.7, 0.52, 7.13], [9.23, 5.8, 5.59], [1.2, 6.19, 2.24]]}}, "density": {"method": "The volume that VASP's r²SCAN+rVV10 gave after the learned potential's quench.", "known_error": "It was 4% from the measured density (root mean square) in 45 oxide glasses and dense films.", "g_per_cm3": 8.38}, "thermal_conductivity": {"method": "Calculated by the harmonic theory of Allen and Feldman, in r²SCAN+rVV10 without spin, by our plane-wave PAW DFT code. That relaxed the cell's atoms again at its volume, to 0.003 eV/Å, and found its force constants by perturbation theory, at 500 eV and Γ. They were interpolated to 4×4×4 wavevectors, with the long-ranged forces of the Born charges. A mode's diffusivity sums its couplings to the others by the heat flux, and we gave that sum's delta function a Gaussian's standard deviation of 1.3 meV, which is four spacings of the lower half of the modes. The modes have Bose–Einstein statistics, and the structure is frozen at every temperature. Anharmonicity, the long free paths of sound waves, any electrons' heat and a film's interfaces are left out.", "known_error": "It usually reads low, and it failed its check on films. For about 55 bulk oxide glasses at room temperature, it gave a median 0.8 of the measured value, and 0.65 to 1.1 for eight in ten. About a quarter of those were measured as diffusivities, which we multiplied by our own heat capacities. For 19 oxide and nitride films the median was 0.8 too, but that range was 0.5 to 1.6, and it predicted the changes between one laboratory's films no better than assuming none. In–Zn and In–Ga–Zn oxides read 0.45 to 0.75, and no oxide of Hf or Zr could be checked. Other temperatures are nearly unchecked, and the cold values can be much lower still, as Si₃N₄'s was at 100 K.", "at_300_k_w_per_m_k": 0.852, "along_x_y_and_z_at_300_k_w_per_m_k": [0.827, 0.891, 0.839], "by_temperature_w_per_m_k": {"100 K": 0.391, "150 K": 0.553, "200 K": 0.682, "250 K": 0.78, "300 K": 0.852, "400 K": 0.945, "500 K": 0.998, "600 K": 1.03}}, "dielectric_response": {"method": "Perturbation theory in r²SCAN+rVV10 by our DFT code, on a shifted 2×2×2 mesh, with the ions' part from the harmonic modes at Γ. One soft mode can dominate that part in a cell.", "known_error": "These weren't themselves checked against measurements. In 356 oxide cells both constants were a median 2% above those of a method in VASP, whose static constant erred by about 25% against measured oxides. That one was 1.6 to 1.8 times too high for five of nine films with much La or Zr, and only 0.4 to 0.6 of the four highest measured constants, those of Nb₂O₅, SrTa₂O₆, LaLuO₃ and a bismuth borate.", "electronic_dielectric_constant": 4.08, "static_dielectric_constant": 16.0, "mean_born_charges_e": {"Al": 3.03, "Hf": 4.83, "O": -2.34}}, "run_times": ["r²SCAN+rVV10 relaxation, perturbation theory with a field and Allen–Feldman sums in our DFT code (98 atoms): 735 s on 16 vCPUs (AMD EPYC)."]}